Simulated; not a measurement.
{"formula": "PbWO4", "space_group": "I4_1/a", "property": "the elastic constants, and the bulk, shear and Young's moduli", "method": {"name": "small strains, starting from the crystal as relaxed in SCAN", "program": "VASP 6.6.1", "run_in": "SCAN", "as_run": ["VASP strained the relaxed crystal, in SCAN."], "in_general": "The cell is strained slightly along each independent direction, its atoms are relaxed, and the elastic constants are read from the stresses, in the ground state's own method and magnetic order. The moduli are Hill's means for a dense polycrystal at 0 K. They say how a perfect crystal gives at first, and nothing of when it yields or breaks. Our DFT code, VASP or ABINIT gives the forces and stresses, and our own scripts fit the constants to them. Outside our DFT code they also relax the atoms, and they correct VASP's stress for its cutoff."}, "notes": ["VASP strained the relaxed crystal, in SCAN."], "structure": {"origin_choice": 2, "cell": {"a": 5.462, "c": 12.007}, "sites": [["Pb", "4a", 0, 0.25, 0.125], ["W", "4b", 0, 0.25, 0.625], ["O", "16f", 0.1427, 0.0186, 0.7072]], "relaxed_in": "SCAN", "starting_structure": "a measured one from the Crystallography Open Database"}, "values": {"bulk_modulus_in_GPa": 80, "shear_modulus_in_GPa": 27, "Young's_modulus_in_GPa": 73}, "notes_on_the_results": {"notes": ["Elastic constants in GPa (atoms relaxed under strains of about 1%, x along a and y in the plane of a and b): C₁₁ = 115, C₁₂ = 71.5, C₁₃ = 59.5, C₃₃ = 112, C₄₄ = 24.5, C₆₆ = 44.2, C₁₆ = −13.0.", "A polycrystal, by Hill's mean: bulk modulus 80.3 GPa, shear modulus 26.9 GPa, Young's modulus 72.7 GPa, Poisson's ratio 0.35."]}, "run_times": {"this_calculation": ["The learned potential PET-OMat, finite-difference Hessian to precondition DFT's relaxation, 5 runs (12 atoms): 9 to 12 s each on 4 vCPUs (Intel Xeon), summing to 54 s.", "VASP, SCAN relaxation in a fixed cell for the elastic constants, 5 runs (12 atoms, 128 k-points): from 2.0 min (2 steps) to 33 min (13 steps) on 16 vCPUs, summing to 97 min.", "Together these used 26 vCPU-hours."]}}